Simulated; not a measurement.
{"material": "amorphous Si₅₈H₄₂ at 1.818 g/cm³", "family": "covalent amorphous films", "design": {"base": "Si", "second": "H", "second_percent": 42, "third": null, "third_percent": 0, "fourth": null, "fourth_percent": 0, "packing": 87}, "nominal_atomic_percent": {"H": 42.0, "Si": 58.0}, "method": "One cell of this glass, which learned potentials quenched from the melt and DFT then relaxed. One cell's values scatter about the glass's. Springs hindered gas molecules from forming while it was hot, and where there is Si they also hinder any O from bonding to C or H. The density is an input. So fast a quench leaves far more dangling bonds than a real film has, and the composition may really crystallise or unmix. VASP then calculated the cells in r²SCAN+rVV10 at one k-point, without spin. A cell counts as relaxed if no force is over 0.15 eV/Å. A learned potential proposes how the ions follow a strain or a field, and directions in which it slides are pinned. That can leave one cell's modulus a fifth too high. The moduli are Voigt's averages, an upper bound. Neighbours are counted within 0.4 Å of the sum of their covalent radii but not across four-membered rings, and their means are over the atoms other than hydrogen. The mean bond length averages each kind of bond's median, and leaves out bonds to hydrogen. The formation energy is from the elements' crystals and molecules, whose runs had their own cutoff and k-meshes, with no correction. The electrons' responses are plain r²SCAN's. The spectrum is of independent electrons on a finer mesh, with the empty bands raised by HSE06's shift. The index is at 633 nm, from ε∞ in a finite field, with that spectrum's dispersion. A defect's absorption can pull a cell's index below √ε∞.", "check_against_measurements": {"summary": "Against measurements on deposited films, at their measured densities, this method's mean error, and its root-mean-square error in a change, were: Young's modulus 15% high and 31% (9 cases, and 4 with no value); index 31% high and 76% (10 cases, and 7 with no value); dielectric constant κ 4% low and 23% (13 cases, and 1 with no value). Over amorphous materials of all sorts, they were 1% high and 2% for 50 bond lengths, and 1% high and 13% for 53 coordination numbers. The index did no better than predicting no change. No formation energy or thermal conductivity was compared.", "properties": {"Young's modulus": {"bar": "missed, with an error in a change of 31%, against a bar of 22% and 143% for predicting no change", "least_change_taken_as_resolved": "37%"}, "dielectric constant κ": {"bar": "missed, with an error in a change of 23%, against a bar of 15% and 40% for predicting no change", "least_change_taken_as_resolved": "27%"}, "mean bond length": {"bar": "missed, with an error in a change of 2.7% among films, against a bar of 2% and 22% for predicting no change", "least_change_taken_as_resolved": "4%"}, "mean coordination number": {"bar": "missed, with an error in a change of 13% (15% among films), against a bar of 10% and 69% for predicting no change", "least_change_taken_as_resolved": "17%"}}, "failed": {"refractive index": "an error in a change of 76%, against a bar of 3.5% and 18% for predicting no change"}}, "atoms_in_the_cell": {"H": 60, "Si": 82}, "density_g_per_cm3": 1.818, "youngs_modulus_gpa": 47.337, "mean_coordination": 3.988, "mean_bond_length_angstrom": 2.334, "formation_energy_ev_per_atom": 0.172, "pressure_gpa": 2.231, "bulk_modulus_gpa": 36.654, "shear_modulus_gpa": 18.423, "failures": [], "structure_from_the_learned_potential": {"cubic_cell_side_angstrom": 12.924, "positions_angstrom": {"H": [[1.122, 1.655, 9.366], [12.26, 9.362, 2.748], [10.695, 6.686, 10.769], [12.152, 7.673, 11.879], [10.549, 6.714, 2.163], [1.652, 7.467, 11.037], [6.751, 11.08, 8.682], [0.406, 9.79, 11.923], [3.31, 4.96, 0.686], [1.464, 11.875, 10.959], [2.052, 10.499, 9.69], [3.122, 1.33, 3.733], [3.235, 10.355, 2.256], [12.485, 12.032, 12.352], [7.997, 6.839, 1.889], [0.856, 2.854, 0.669], [10.838, 0.33, 12.696], [3.745, 6.796, 11.86], [4.727, 8.18, 9.876], [4.059, 12.355, 2.01], [3.778, 2.016, 6.035], [3.456, 8.324, 3.071], [6.456, 2.066, 8.682], [5.075, 8.495, 6.929], [0.879, 0.248, 7.733], [7.716, 5.043, 3.749], [5.805, 9.665, 1.404], [4.473, 10.547, 6.063], [10.93, 8.795, 4.542], [1.514, 9.643, 3.783], [5.648, 12.813, 6.727], [2.184, 3.354, 10.807], [5.714, 11.381, 3.467], [10.155, 8.979, 12.413], [9.955, 8.427, 9.295], [7.644, 8.466, 3.999], [6.501, 9.214, 10.517], [11.723, 1.946, 0.508], [0.594, 5.204, 11.132], [1.367, 5.008, 0.334], [1.137, 4.004, 9.143], [4.579, 3.316, 2.551], [11.259, 10.993, 1.275], [0.624, 2.162, 11.597], [0.836, 0.455, 0.469], [3.452, 0.702, 9.727], [0.989, 10.907, 1.801], [11.487, 5.372, 12.691], [1.544, 10.201, 5.729], [5.304, 10.937, 12.018], [10.811, 9.226, 7.263], [1.429, 4.298, 7.114], [9.352, 6.465, 12.568], [11.395, 2.363, 5.089], [1.663, 11.604, 4.607], [11.79, 9.438, 10.386], [3.309, 9.145, 11.74], [10.84, 10.842, 3.613], [3.794, 9.766, 8.277], [10.141, 8.929, 1.814]], "Si": [[6.858, 6.152, 10.919], [12.466, 2.817, 6.05], [4.173, 4.124, 12.75], [10.746, 7.174, 9.37], [6.306, 3.855, 6.134], [12.894, 0.6, 6.606], [0.06, 1.517, 10.386], [3.403, 5.639, 9.022], [10.162, 0.909, 3.242], [6.832, 2.117, 4.609], [6.836, 0.135, 5.85], [2.399, 9.476, 8.681], [2.163, 5.115, 3.528], [9.113, 2.438, 4.717], [9.055, 7.03, 6.275], [5.293, 6.908, 9.359], [8.237, 11.543, 0.498], [0.662, 12.689, 4.495], [7.246, 3.18, 8.087], [8.167, 1.887, 11.692], [0.012, 12.191, 10.956], [7.05, 11.544, 4.135], [6.318, 4.923, 0.023], [9.502, 0.055, 12.125], [1.702, 1.459, 3.292], [9.094, 4.493, 3.626], [3.567, 8.021, 12.684], [11.452, 9.543, 1.519], [6.486, 0.636, 10.658], [1.619, 7.898, 1.06], [12.799, 8.678, 12.74], [11.337, 12.106, 4.215], [0.191, 7.407, 6.331], [6.595, 1.462, 2.341], [1.018, 5.683, 1.602], [10.858, 5.928, 3.396], [11.086, 2.463, 1.738], [8.915, 9.731, 12.105], [5.698, 8.427, 0.58], [9.468, 3.663, 10.92], [8.269, 9.047, 7.249], [3.556, 3.836, 10.532], [10.943, 3.645, 7.625], [11.403, 3.114, 9.805], [1.916, 7.387, 9.579], [12.858, 6.773, 8.585], [10.02, 5.144, 12.662], [4.938, 0.322, 1.202], [7.689, 12.139, 9.153], [4.312, 1.587, 10.572], [9.288, 3.813, 1.443], [0.07, 4.781, 9.803], [9.426, 11.326, 10.472], [0.899, 9.56, 6.892], [6.541, 6.587, 1.683], [6.146, 12.08, 12.489], [3.706, 1.811, 12.877], [2.745, 4.961, 6.904], [4.1, 3.458, 5.826], [5.558, 6.216, 3.772], [7.392, 9.463, 5.09], [11.738, 10.377, 7.492], [8.121, 4.825, 9.46], [9.718, 5.645, 7.995], [4.276, 4.267, 3.658], [7.363, 2.918, 0.673], [1.853, 9.827, 2.363], [8.246, 12.702, 2.513], [8.763, 0.057, 7.235], [0.821, 3.406, 4.202], [6.931, 6.057, 5.674], [10.894, 12.247, 6.489], [12.306, 4.298, 2.639], [6.424, 7.586, 7.413], [3.903, 7.763, 4.368], [5.115, 9.305, 5.559], [9.162, 2.322, 7.063], [2.14, 6.57, 5.322], [11.084, 7.435, 5.123], [7.101, 8.406, 11.612], [1.613, 1.618, 0.952], [11.566, 10.758, 9.749]]}}, "structure_relaxed_by_dft": {"cubic_cell_side_angstrom": 12.924, "positions_angstrom": {"H": [[1.126, 1.693, 9.386], [12.242, 9.316, 2.745], [10.718, 6.599, 10.767], [12.148, 7.616, 11.846], [10.48, 6.74, 2.178], [1.662, 7.496, 11.05], [6.698, 11.088, 8.693], [0.413, 9.75, 11.928], [3.343, 5.02, 0.702], [1.461, 11.845, 10.91], [2.153, 10.531, 9.631], [3.099, 1.38, 3.765], [3.215, 10.305, 2.248], [12.492, 12.012, 12.34], [8.041, 6.853, 1.905], [0.831, 2.854, 0.674], [10.824, 0.34, 12.685], [3.79, 6.802, 11.841], [4.718, 8.195, 9.877], [3.995, 12.374, 2.011], [3.787, 2.037, 6.04], [3.469, 8.297, 3.026], [6.439, 2.091, 8.699], [5.017, 8.388, 6.889], [0.901, 0.246, 7.762], [7.677, 4.998, 3.735], [5.839, 9.699, 1.371], [4.571, 10.518, 6.095], [10.977, 8.836, 4.539], [1.457, 9.575, 3.765], [5.67, 12.837, 6.749], [2.16, 3.368, 10.864], [5.755, 11.381, 3.465], [10.155, 9.03, 12.432], [9.933, 8.423, 9.396], [7.721, 8.488, 3.931], [6.496, 9.23, 10.504], [11.712, 1.984, 0.469], [0.576, 5.266, 11.143], [1.408, 4.951, 0.351], [1.154, 4.043, 9.144], [4.579, 3.299, 2.554], [11.237, 10.947, 1.244], [0.61, 2.149, 11.647], [0.863, 0.434, 0.479], [3.422, 0.728, 9.734], [0.955, 10.848, 1.754], [11.478, 5.38, 12.734], [1.515, 10.208, 5.692], [5.305, 10.948, 12.007], [10.865, 9.163, 7.264], [1.396, 4.363, 7.088], [9.313, 6.478, 12.584], [11.391, 2.311, 5.095], [1.692, 11.612, 4.568], [11.77, 9.438, 10.403], [3.29, 9.174, 11.785], [10.849, 10.855, 3.6], [3.831, 9.655, 8.18], [10.118, 8.883, 1.802]], "Si": [[6.871, 6.162, 10.892], [12.449, 2.779, 6.075], [4.18, 4.161, 12.762], [10.73, 7.166, 9.395], [6.319, 3.862, 6.137], [12.915, 0.561, 6.623], [0.066, 1.523, 10.413], [3.386, 5.648, 9.036], [10.18, 0.923, 3.236], [6.847, 2.112, 4.618], [6.855, 0.133, 5.861], [2.434, 9.463, 8.642], [2.173, 5.093, 3.561], [9.129, 2.433, 4.726], [9.074, 7.058, 6.26], [5.277, 6.923, 9.342], [8.208, 11.577, 0.491], [0.672, 12.682, 4.499], [7.244, 3.194, 8.1], [8.157, 1.904, 11.687], [0.011, 12.187, 10.936], [7.09, 11.532, 4.154], [6.328, 4.947, 0.009], [9.487, 0.071, 12.115], [1.677, 1.487, 3.309], [9.071, 4.48, 3.635], [3.568, 8.012, 12.685], [11.438, 9.494, 1.507], [6.464, 0.668, 10.656], [1.607, 7.844, 1.047], [12.781, 8.627, 12.721], [11.338, 12.108, 4.227], [0.199, 7.401, 6.328], [6.583, 1.461, 2.357], [1.044, 5.631, 1.618], [10.812, 5.944, 3.399], [11.091, 2.484, 1.717], [8.896, 9.75, 12.114], [5.707, 8.435, 0.582], [9.472, 3.685, 10.935], [8.282, 9.068, 7.26], [3.528, 3.861, 10.557], [10.95, 3.631, 7.648], [11.421, 3.129, 9.839], [1.894, 7.404, 9.587], [12.839, 6.786, 8.587], [10.003, 5.161, 12.686], [4.914, 0.323, 1.227], [7.647, 12.139, 9.163], [4.281, 1.612, 10.582], [9.265, 3.801, 1.446], [0.076, 4.803, 9.813], [9.399, 11.334, 10.464], [0.91, 9.564, 6.877], [6.582, 6.604, 1.684], [6.114, 12.113, 12.485], [3.712, 1.843, 12.898], [2.74, 4.985, 6.908], [4.102, 3.48, 5.833], [5.58, 6.209, 3.765], [7.452, 9.439, 5.061], [11.74, 10.35, 7.499], [8.155, 4.848, 9.442], [9.745, 5.655, 7.96], [4.29, 4.266, 3.651], [7.338, 2.919, 0.669], [1.823, 9.783, 2.346], [8.262, 12.705, 2.514], [8.768, 0.048, 7.262], [0.778, 3.422, 4.238], [6.971, 6.061, 5.655], [10.89, 12.227, 6.502], [12.282, 4.314, 2.65], [6.415, 7.609, 7.383], [3.92, 7.764, 4.336], [5.177, 9.28, 5.53], [9.159, 2.312, 7.083], [2.165, 6.593, 5.326], [11.097, 7.463, 5.116], [7.098, 8.411, 11.596], [1.607, 1.626, 0.959], [11.545, 10.755, 9.753]]}}, "run_times": ["melt and quenches on learned NEPs in LAMMPS, and an anneal on PET-MAD-S 1.6, 6 runs (142 to 143 atoms): 5,023 to 6,261 s each on 4 vCPUs (AMD EPYC).", "r²SCAN+rVV10 relaxation in VASP, 6 runs (142 to 143 atoms): 324 to 742 s each on 16 vCPUs (AMD EPYC, Intel Xeon).", "r²SCAN response to a field in VASP, 4 runs (143 atoms): 467 to 2,133 s each on 16 vCPUs (AMD EPYC, Intel Xeon).", "r²SCAN+rVV10 force constants in VASP, 4 runs (143 atoms): 679 to 1,738 s each on 16 vCPUs (AMD EPYC).", "r²SCAN+rVV10 elastic constants in VASP, 6 runs (142 to 143 atoms): 483 to 1,481 s each on 16 vCPUs (AMD EPYC, Intel Xeon).", "HSE06 levels in VASP, 4 runs (143 atoms): 92 to 120 s each on 16 vCPUs (AMD EPYC).", "r²SCAN optical spectrum in VASP, 4 runs (143 atoms): 398 to 593 s each on 16 vCPUs (AMD EPYC)."]}